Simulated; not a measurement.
{"formula": "Ba5BiSbO2", "space_group": "P4/mmm", "property": "spin–orbit splittings at the band edges", "method": {"name": "r²SCAN with spin–orbit coupling", "program": "dft", "known_error": "In our tests on 11 semiconductors with no atom heavier than tellurium, r²SCAN's split-off energies were typically 5% under the measured ones (in Carrier and Wei, arXiv:cond-mat/0403409), while its gaps are usually too narrow, and its spin splittings have had only one test against measurement (Sakano et al., arXiv:1205.3005)."}, "notes": ["The bands, and so the gap, were made self-consistent with spin–orbit coupling, with no atom moved.", "The crystal has an inversion, which with time reversal keeps every level twofold, so no band's spins are split.", "The remaining notes are on the crystal's structure and ground state.", "The ground state's two gaps alone don't show whether spin–orbit coupling has inverted the bands.", "Without spin–orbit coupling, the gap in r²SCAN+rVV10 of a compound of Pb, Bi or Po can be far wider than the real one, as it is in PbTe and Bi₂Te₃.", "With spin–orbit coupling a gap in r²SCAN+rVV10 is usually too narrow, unless the bands are inverted, so it needn't be nearer the real one than the gap without."], "caution": "Some of these results are doubtful; see the notes after them.", "values": {"r²SCAN_gap_without_the_coupling_eV": 0.59, "r²SCAN_gap_with_the_coupling_eV": 0.33, "valence_top_at": "Γ", "conduction_bottom_at": "Γ", "valence_spin_splitting_meV": 0, "valence_spin_splitting_coefficient_α_eV_Å": 0, "conduction_spin_splitting_meV": 0, "conduction_spin_splitting_coefficient_α_eV_Å": 0}, "structure": {"cell": {"a": 5.344, "c": 10.566}, "sites": [["Ba", "1a", 0, 0, 0], ["Ba", "4i", 0, 0.5, 0.2788], ["Bi", "1d", 0.5, 0.5, 0.5], ["Sb", "1c", 0.5, 0.5, 0], ["O", "2g", 0, 0, 0.2408]], "relaxed_in": "r²SCAN+rVV10", "starting_structure": "a calculated one from the Alexandria database"}, "ground_state": {"method": "r²SCAN+rVV10", "program": "dft", "energy_above_hull_meV_per_atom": 54, "magnetic_order": "none"}, "notes_on_the_results": {"notes": ["In so narrow a gap the coupling may have inverted the bands, which this calculation doesn't check.", "Without the coupling, the valence edge at Γ has three levels within 215 meV. With it, the second pair of levels there lies 117 meV lower than the first, and the third 864 meV lower. The closest fit to one threefold level has a split-off energy of 784 meV. That doesn't count as a value, since without the coupling another level lies 783 meV lower, and the coupling here may be strong enough to mingle the two.", "Without the coupling, the conduction edge isn't a threefold level that lies clear of the other bands, so it gets no split-off energy."]}, "run_times": {"this_property": ["r²SCAN single point, 2 runs (9 atoms): 7 s (36 k-points) and 16 s (128 k-points) on 4 vCPUs (AMD EPYC).", "r²SCAN single point with band energies, 2 runs (9 atoms, 64 k-points): 10 s (bands at 3 k-points) and 23 s (bands at 63 k-points) on 4 vCPUs (AMD EPYC).", "r²SCAN+SOC single point with band energies (9 atoms, 75 k-points, with a search for the band edges over many further k-points): 13 s on 16 vCPUs (AMD EPYC).", "Together these used 7.2 vCPU-minutes."]}}